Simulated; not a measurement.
{"formula": "LuAuPb", "space_group": "F-43m", "property": "relaxed structure and formation energy", "method": {"name": "r²SCAN", "program": "our DFT code", "known_error": "On alloys and other crystals with few anions or none in our tests, it missed measured formation enthalpies by 0.05 eV per atom and volumes by 1.5% on average. Its competing phases and elements may have used any of our builds. Put on one zero, their energies agreed within 0.13 meV per atom in nine of ten, but about one magnetic run in fifty ended in another state."}, "notes": ["A learned potential took the relaxation's first steps, and DFT finished it. No distortion of lower symmetry was looked for, except any that an order of spins or orbitals brings, so the crystal may be unstable against one.", "The hull is built from a list of measured and predicted phases of these elements, in the same method. Most of those were relaxed by a learned potential and then loosely by DFT, which in a few left the potential's cell as it was.", "In our tests the cohesive energies of 22 transition metals missed by 0.4 eV per atom on average, and a compound carries its elements' errors in proportion.", "Without spin–orbit coupling, which lowers free atoms of Tl, Pb, Bi and Po, the cohesive energy is too high.", "The formation energy is relative to hcp Lu (ferromagnetic in r²SCAN, unlike the real metal; the moments lower that metal by about 25 meV per Lu atom), fcc Au and fcc Pb."], "caution": "Some of these results are doubtful; see the notes after them.", "structure": {"cell": {"a": 6.709}, "sites": [["Lu", "4a", 0, 0, 0], ["Au", "4c", 0.25, 0.25, 0.25], ["Pb", "4b", 0.5, 0.5, 0.5]], "relaxed_in": "r²SCAN", "before_relaxation": {"source": "a calculated one, made by putting other elements into a structure from the Materials Project or the Crystallography Open Database and relaxing it with the learned potential PET-OMat", "space_group": "F-43m", "cell": {"a": 6.767}, "sites": [["Lu", "4a", 0, 0, 0], ["Au", "4c", 0.25, 0.25, 0.25], ["Pb", "4b", 0.5, 0.5, 0.5]]}}, "values": {"formation_energy_eV_per_atom": -0.717, "energy_above_hull_meV_per_atom": 0, "cohesive_energy_eV_per_atom": 4.24, "band_gap_eV": 0.0, "states_at_fermi_level_per_eV_per_atom": 0.05, "unenhanced_sommerfeld_coefficient_mJ_per_K2_per_mol_of_atoms": 0.13, "density_g_per_cm3": 12.74, "volume_Å3_per_atom": 25.16, "magnetic_order": "none", "formation_energy_with_spin_orbit_eV_per_atom": -0.739, "band_gap_with_spin_orbit_eV": 0.0, "states_at_fermi_level_with_spin_orbit_per_eV_per_atom": null, "dimensions_of_bonding": 3, "is_polar": false, "nearest_neighbours_Å": {"Au–Pb": 2.9, "Lu–Au": 2.9}, "neighbours": {"Lu": "4 Au at 2.90 Å and 6 Pb at 3.35 Å", "Au": "4 Pb at 2.90 Å and 4 Lu at 2.90 Å", "Pb": "4 Au at 2.90 Å and 6 Lu at 3.35 Å"}, "lowest_mixture_of_other_formulas": [{"formula": "Lu2Au2Pb", "space_group": "P4/mbm", "share_of_atoms": 0.833, "formation_energy_eV_per_atom": -0.797, "structure_is_from": "OQMD"}, {"formula": "Pb", "share_of_atoms": 0.167}], "energy_above_that_mixture_meV_per_atom": -52}, "notes_on_the_results": {"notes": ["The values with spin–orbit coupling rest on a further run, with no atom moved. All the others leave it out. In our tests on six compounds, our DFT code and VASP differed by 0.01 eV per atom on average in the coupling's effect on the formation energy. The states vary steeply with energy near the Fermi level, so their average can be far from the density at that level itself.", "The states at the Fermi level are averaged over about 0.1 eV. Its bands overlap so little that this average may be what gives it most of them, so they and the Sommerfeld coefficient are only rough.", "Learned potentials relaxed some other structures of this formula and put them higher, and DFT didn't calculate them. The nearest are in space groups P6_3mc, P-6m2 and P6_3/mmc, and are estimated to lie about 125, 195 and 245 meV per atom higher.", "The relaxed crystal is itself among the listed phases, one built by analogy with a form of ErAuPb.", "No lower state came from starting with parallel spins.", "Any gap is under 0.05 eV, as the valence and conduction bands touch or nearly do.", "With spin–orbit coupling it has no gap, as the valence and conduction bands overlap by at least 0.17 eV. Without it there is none, as they overlap by at least 0.02 eV. The two overlaps come from different k-points, so a change in them needn't all be the coupling's.", "Its bands, in r²SCAN, touch or overlap only slightly, and that functional can close a real gap.", "No value is given for the states at the Fermi level with spin–orbit coupling, since the states vary too steeply with energy there for an average to describe them."]}, "run_times": {"relaxation_and_ground_state": ["The learned potential PET-MAD, first guess at the structure, which DFT may not use (3 atoms): 14 s on 4 vCPUs (Intel Xeon).", "Our DFT code, r²SCAN single point, 4 runs (3 atoms): from 6 s (432 k-points, light settings) to 9 s (432 k-points, spin-polarised, light settings) on 4 vCPUs (Intel Xeon), summing to 31 s.", "Our DFT code, r²SCAN relaxation, 2 runs (3 atoms): 19 s (8×8×8 k-mesh, 4 steps) and 20 s (14×14×14 k-mesh, 3 steps) on 4 vCPUs (Intel Xeon).", "Our DFT code, r²SCAN single point with band energies, 3 runs (3 atoms, 9×9×9 k-mesh): from 8 s (bands at 15 k-points) to 17 s (bands at 332 k-points) on 4 vCPUs (Intel Xeon), summing to 39 s.", "Our DFT code, r²SCAN single point with density of states (3 atoms, 12×12×12 k-mesh): 15 s on 4 vCPUs (Intel Xeon).", "Our DFT code, r²SCAN+SOC single point with density of states (3 atoms, 12×12×12 k-mesh): 13 s on 16 vCPUs (Intel Xeon).", "Our DFT code, r²SCAN+SOC single point with band energies (3 atoms, 12×12×12 k-mesh, bands at 9 k-points): 36 s on 4 vCPUs (Intel Xeon).", "Together these used 15 vCPU-minutes."]}}